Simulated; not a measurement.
{"formula": "LiBa2GaS4", "space_group": "P2_1/m", "property": "band gap", "method": {"name": "HSE06, without phonons or spin–orbit coupling, but for the values that name the coupling", "program": "dft", "known_error": "In our tests on 150 semiconductors to which it gave 1 to 4 eV, HSE06 missed the measured gap by 0.3 eV on average, and was up to about 1 eV too narrow in ionic ones."}, "notes": ["Coordinates of k are in the reciprocal axes of the conventional cell."], "structure": {"cell": {"a": 7.211, "b": 6.952, "c": 8.226, "beta": 106.59}, "sites": [["Li", "2e", 0.2213, 0.25, 0.3055], ["Ba", "2e", 0.745, 0.25, 0.4367], ["Ba", "2e", 0.7599, 0.25, 0.9398], ["Ga", "2e", 0.2234, 0.25, 0.8042], ["S", "2e", 0.3957, 0.25, 0.0847], ["S", "2e", 0.4018, 0.25, 0.6132], ["S", "4f", 0.0116, 0.0011, 0.7471]], "relaxed_in": "r²SCAN+rVV10", "starting_structure": "a calculated one from the Open Quantum Materials Database"}, "values": {"band_gap_eV": 3.06, "gap_type": "indirect", "valence_top_at": "Γ", "conduction_bottom_at": "zone-boundary point k = (0.5, 0, 0)", "least_direct_gap_eV": 3.24, "least_direct_gap_at": "zone-boundary point k = (0.5, 0, 0)", "band_gap_with_spin_orbit_eV": 3.06}, "measured": ["Measured: band gap 3.54 eV (diffuse reflectance)."], "ground_state": {"method": "r²SCAN+rVV10", "program": "dft", "energy_above_hull_meV_per_atom": 0, "band_gap_eV": 2.47, "magnetic_order": "none"}, "notes_on_the_results": {"notes": ["Spin–orbit coupling doesn't change the gap in r²SCAN on this structure, and so is taken not to change HSE06's."]}, "run_times": {"this_property": ["HSE06 single point with band energies (16 atoms, 24 k-points, bands at 3 k-points): 20 s on 16 vCPUs (AMD EPYC).", "r²SCAN single point (16 atoms, 24 k-points): 7 s on 4 vCPUs (AMD EPYC).", "r²SCAN single point (16 atoms, 96 k-points): 9 s on 16 vCPUs (AMD EPYC).", "r²SCAN single point with band energies (16 atoms, 24 k-points, bands at 85 k-points): 13 s on 16 vCPUs (AMD EPYC).", "r²SCAN single point with band energies, 2 runs (16 atoms, 24 k-points): 13 s (bands at 10 k-points) and 14 s (bands at 23 k-points) on 4 vCPUs (AMD EPYC).", "r²SCAN+SOC single point with band energies (16 atoms, 24 k-points, with a search for the band edges over many further k-points): 21 s on 16 vCPUs (AMD EPYC).", "Together these used 19 vCPU-minutes.", "Of these, the runs added for a study of the band edges with spin–orbit coupling (methods run: r²SCAN, r²SCAN+SOC) used 14 vCPU-minutes.", "A calculation may also rest on runs that weren't added for it."]}}